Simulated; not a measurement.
{"formula": "HfZr2N4", "space_group": "Cmcm", "property": "relaxed structure and formation energy", "method": {"name": "r²SCAN", "program": "dft", "known_error": "On compounds other than oxides and halides in our tests, it missed measured formation enthalpies by 0.06 eV per atom and volumes by 1.6% on average. Its competing phases and elements may have used any of our builds. Put on one zero, their energies agreed within 0.13 meV per atom in nine of ten, but about one magnetic run in fifty ended in another state."}, "notes": ["The values with spin–orbit coupling rest on a further run, with no atom moved. All the others leave it out.", "The hull is built from a list of measured and predicted phases of these elements, in the same method. Most of those were relaxed by a learned potential and then loosely by DFT, which in a few left the potential's cell as it was.", "In our tests the cohesive energies of 22 transition metals missed by 0.4 eV per atom on average, and a compound carries its elements' errors in proportion.", "A label such as N1 counts that element's sites, in the structure's order.", "The formation energy is relative to hcp Hf, ω-Zr (lower in r²SCAN than its usual form) and N₂ molecules.", "Our list of phases has no other structure of this formula, so none was compared."], "caution": "Some of these results are doubtful; see the notes after them.", "structure": {"cell": {"a": 3.112, "b": 10.432, "c": 10.482}, "sites": [["Hf", "4c", 0, 0.1163, 0.25], ["Zr", "8f", 0, 0.3686, 0.0742], ["N", "4a", 0, 0, 0], ["N", "4c", 0, 0.4769, 0.25], ["N", "8f", 0, 0.271, 0.6224]], "relaxed_in": "r²SCAN", "before_relaxation": {"source": "a calculated one from the Alexandria database", "space_group": "Cmcm", "cell": {"a": 3.126, "b": 10.491, "c": 10.561}, "sites": [["Hf", "4c", 0, 0.1172, 0.25], ["Zr", "8f", 0, 0.3689, 0.0747], ["N", "4a", 0, 0, 0], ["N", "4c", 0, 0.4774, 0.25], ["N", "8f", 0, 0.2718, 0.6238]]}}, "values": {"formation_energy_eV_per_atom": -1.772, "energy_above_hull_meV_per_atom": 59, "cohesive_energy_eV_per_atom": 7.04, "band_gap_eV": 0.26, "gap_is_direct": false, "least_direct_gap_eV": 0.48, "density_g_per_cm3": 8.14, "volume_Å3_per_atom": 12.15, "magnetic_order": "none", "formation_energy_with_spin_orbit_eV_per_atom": -1.77, "band_gap_with_spin_orbit_eV": 0.26, "least_direct_gap_with_spin_orbit_eV": 0.48, "dimensions_of_bonding": 3, "is_polar": false, "nearest_neighbours_Å": {"Hf–N": 2.13, "Zr–N": 2.16}, "neighbours": {"Hf": "8 N (2 at 2.13, 4 at 2.36 and 2 at 2.89 Å), 2 Hf at 3.11 Å and 10 Zr (2 at 3.21, 4 at 3.53 and 4 at 3.74 Å)", "Zr": "6 N at 2.16 to 2.30 Å, 6 Zr at 3.11 to 3.69 Å and 5 Hf (1 at 3.21, 2 at 3.53 and 2 at 3.74 Å) [ZrN₆ octahedron, angles 85 to 99°]", "N1": "4 Zr at 2.21 Å and 2 Hf at 2.89 Å", "N2": "2 Hf at 2.13 Å and 2 Zr at 2.16 Å", "N3": "3 Zr (2 at 2.19 and 1 at 2.30 Å) and 2 Hf at 2.36 Å"}, "lowest_mixture_of_other_formulas": [{"formula": "Zr3N4", "space_group": "Pnma", "share_of_atoms": 0.5, "formation_energy_eV_per_atom": -1.806, "structure_is_from": "the Materials Project"}, {"formula": "Hf2ZrN4", "space_group": "Cmcm", "share_of_atoms": 0.5, "formation_energy_eV_per_atom": -1.856, "structure_is_from": "Alexandria"}], "energy_above_that_mixture_meV_per_atom": 59}, "notes_on_the_results": {"notes": ["A learned potential took the relaxation's first steps, and DFT finished it. Its relaxation looked for no distortion of lower symmetry, except any that an order of spins or orbitals brings. A separate calculation of its harmonic phonons, in the same method, gave an imaginary mode. That may mean that the crystal would distort at 0 K. These values are for the structure as given.", "With a gap as narrow as this crystal's, r²SCAN can put the wrong valley lowest, as it does in Ge.", "Through its 8 N, Hf shares faces with 2 Hf, edges with 10 Zr, and corners with 2 Hf and 4 Zr. Through its 6 N, Zr shares edges with 5 Hf and 5 Zr, and corners with 2 Hf and 3 Zr (Zr–N–Zr 117 to 180°).", "No moments survive from a start with parallel spins.", "The band gap is indirect, from Γ to a point near k = (0, 0.67, 0). The least direct gap lies at a point near k = (0, 0.64, 0). Here k is in the reciprocal axes of the conventional cell.", "In r²SCAN, a gap as narrow as this crystal's is often half the real one, or less."]}, "run_times": {"relaxation_and_ground_state": ["The learned potential PET-MAD, first guess at the structure, which DFT may not use (14 atoms): 11 s on 4 vCPUs (Intel Xeon).", "r²SCAN single point, 6 runs (14 atoms): from 7 s (80 k-points, light settings) to 23 s (80 k-points) on 4 vCPUs, summing to 81 s.", "r²SCAN relaxation (14 atoms, 180 k-points, 5 steps): 41 s on 4 vCPUs (AMD EPYC 7R13).", "r²SCAN single point with band energies, 3 runs (14 atoms, 180 k-points): from 9 s (bands at 12 k-points) to 37 s (bands at 7 k-points) on 4 vCPUs, summing to 67 s.", "r²SCAN+SOC single point with band energies (14 atoms, 80 k-points, bands at 12 k-points): 33 s on 4 vCPUs (Intel Xeon 6975P-C).", "Together these used 16 vCPU-minutes."]}}